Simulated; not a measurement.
{"title": "A matched pair for the selective deposition of Ru: Ru(tmm)(CO)₃, with BuSH as the inhibitor, on Ru(0001) and on methoxylated cristobalite", "precursor": "Ru(tmm)(CO)₃ [tricarbonyl(trimethylenemethane)ruthenium]", "inhibitor": "BuSH [butanethiol]", "co-reactant": "H₂ [hydrogen]", "series": ["Selective deposition: Ru(tmm)(CO)₃ [tricarbonyl(trimethylenemethane)ruthenium], after BuSH [butanethiol], on two surfaces. The first is bare Ru(0001), and the second is each member in turn"], "method": "Plane-wave PAW DFT, on periodic slabs. Learned potentials quenched any glass and proposed the poses and paths, and r²SCAN+rVV10 refined the lowest, so it gives the structures, bond lengths and charges. The other functionals' energies are single points on those structures, with hybrids only where the slab has a gap. A lower pose or path may exist, and only a few sorts of first reaction were searched. On a layer those were up to three sorts at what is left of the surface, and one attack on the inhibitor.", "known_errors": "Such calculations failed our test of whether they predict a measured selectivity. A kinetic rule, which we fixed beforehand, turned their energies into a call of growth on one surface, on the other, or with no selectivity. It was right for 22 of 50 published cases (44%), where always saying “no selectivity” is right for 25. Of the 25 selective cases it got 6 and had 3 backwards, and it called 9 of the other 25 selective. Where all the functionals agreed it was right for 19 of 38. On 24 further cases it got 11, as does that same guess. This tests the slabs, the energies and that rule together, and says nothing of any one energy's accuracy. The simpler comparisons of rates that are given here weren't tested themselves, and neither they nor the methods' agreement should be read as a forecast of whether or where a film grows. Each surface is one small, ideal patch, which is taken to stay as it is. A rate is that of the most reactive site that was found, however scarce, so a face with few such sites can seem as reactive as one with many. Steps, grain boundaries, dirt, later reactions, the precursor's decomposition in the gas and the growth of nuclei are left out, so a ratio of first steps' rates isn't a film's selectivity. This method's transition states missed our check against measurements: r²SCAN+rVV10 put 18 of 19, mostly of small molecules on silicon and metals, lower against the gas than experiments do, and was off by 0.38 eV on average (76% of their mean size, or 3.7 decades in a rate at 250 °C), and rev-vdW-DF2 by 0.30 eV (59%). A second check judged r²SCAN+rVV10's mean errors by pass marks that we fixed beforehand. Its measurements are mostly of small molecules, and its desorptions mostly of weakly bound ones, near 200 K. The 55 free-energy barriers to desorption from metals were 22% off, mostly too high, which passes, but is no better than guessing one value for all (rev-vdW-DF2 was 30% off, mostly too low, and misses). Without Au and Ag r²SCAN+rVV10's error is 32%, which would miss. The 31 on bare oxides and graphite were 18% off, which passes (rev-vdW-DF2 was 29% off, and misses). The 20 prefactors of desorption were 1.5 decades off, mostly too high, which only just passes, but is no better than guessing one value for all. The 16 free-energy barriers to a first reaction on metals were 26% off, mostly too low, which misses (rev-vdW-DF2 was 26% off, mostly too low, and misses). The 14 free-energy barriers to a layer's decomposition on metals were 51% off, mostly too high, which misses, and is no better than guessing one value for all (rev-vdW-DF2 was 50% off, and misses). The worst was four times too high, in a perfect layer that left its fragments no free site, and 3 more layers gave no value. The 10 chances that a precursor reacts at a collision were 4.2 decades off, too high in 8, which misses, and is no better than guessing one value for all (rev-vdW-DF2 was 4.0 decades off, too high in 8, and misses). About half of those references are our estimates from the dose that saturates a face, whereas the calculation is for its best site. The 12 chances that H₂ or CH₄ reacts at a collision with a metal were 1.6 decades off, too high in 12, which passes (rev-vdW-DF2 was 1.0 decades off, too high in 10, and passes). The 43 full layers' densities were 27% off, which misses. On metals the outcome was right for 42 of 43 molecules that react on heating, and 18 of 27 that leave whole, which misses. Another 5 of its slowest cases hadn't ended. No rate was checked for a precursor of Mo, Ru or Hf, on a native oxide, or for any precursor on a layer.", "definitions": "Energies are electronic ones, in eV, with no zero-point term. A binding energy, a top and a reaction energy count from the surface and the molecule apart, and are negative where they lie lower. A reaction's top is its highest saddle, or what stands in for one, and its products may lie higher still. Its barrier is that top above the whole molecule's bound state, as it's given. No barrier was searched between that state and the gas or a path's start, so the desorption barrier is taken as the binding's size. A reaction's values are those of the site where its path was followed, and its product may lie lower at another. A table of the fastest reaction's rates takes each method's own fastest at each temperature. But on a layer each reaction's way in from the gas was followed too, and gives the top where it's the harder step. A layer's loss counts from the intact layer, with any co-reactant apart. It's that of one of the better-held molecules, so a weaker one may go sooner, and the last ones later. A method that has no value for it is given r²SCAN+rVV10's in the fates. Those and the uptakes are a freshly dosed layer's, before any co-reactant. A star marks what is bound to the surface, and ·H a molecule or ligand that has taken up a hydrogen.", "rates": {"about": "Rates are by transition-state theory, from each named method's energies on r²SCAN+rVV10's structures, with a value for each temperature. The spread is the range of the methods' logarithms. rev-vdW-DF2 and optB88-vdW are close kin, so their agreement shows little. Gases are ideal, with their translation, rigid rotation, symmetry number and spin. Calculated vibrations are r²SCAN+rVV10's harmonic ones, of the whole molecule and of the surface's light atoms that it engages. A small imaginary one counts as real, and any under 50 cm⁻¹ is raised to that. Estimated vibrations come from a rule of ours, which turns a gas's rigid motions into soft vibrations and is fitted to calculated ones, so their prefactors are only typical ones. On 919 calculated states, most of them outside that fit, it misses the free energy's thermal part by 12% on average (about 13-fold in a rate at 280 °C), and by far more with bulky ligands, so it's shifted to match a like calculated state where there is one. For a bulky precursor that is bonded or reacting on an insulator's layer, that shift instead comes from fits of ours to how tightly its structure is held, made on about 4,000 calculated states. With each face left out in turn, they miss those states' thermal part by 5% on average (about threefold in a rate at 250 °C). They're less sure in the most crowded states, and at a top that is no saddle. On a conductor's layer the same fits are used, and are less sure, since they were made on insulators. They're corrected there by half of their mean miss on the clean face, for that precursor or else for others. Every site is taken to cover 0.2 nm², to match the calculated one, to ignore its neighbours and to trap each molecule that strikes it while it's empty. Desorption follows from that by detailed balance. “At once” marks a constant over kT/h, about 10¹³ s⁻¹, where this theory fails and no spread is given. A reaction's rate is how fast an unreacted site is converted for good, if that were its only reaction. A product can fall back until its by-product leaves, or until a further step uses it up, which is assumed to take a second. Only the time that a site spends unreacted is counted, so a rate can exceed that step's. A layer's group that leaves as a molecule counts as lost only once it's in the gas. An H atom that splits off an arriving molecule on a metal is assumed not to return. The rate includes the wait for a molecule, so it can't exceed the collisions, and methods that all reach that limit may still differ on the barrier. Tunnelling, other conformers and a weakly bound molecule's free gliding are left out, so the spread isn't the whole error. These are single steps on an ideal face, and not rates of growth.", "celsius": [150, 250, 350], "pressures_Pa": {"precursor": 10, "inhibitor": 100, "co-reactant": 100}}, "surfaces": {"Ru(0001)": {"is": "bare Ru(0001)", "work_function_eV": {"r²SCAN+rVV10": 5.15}}, "methoxylated cristobalite": {"is": "α-cristobalite SiO₂(101) with 4.9 OCH₃ per nm²", "slab's_band_edges_from_the_vacuum_eV": {"r²SCAN+rVV10": {"highest_filled": -6.72, "lowest_empty": -0.47}, "HSE06-D3(BJ)": {"highest_filled": -7.58, "lowest_empty": -0.55}}}}, "precursor_on_the_clean_surfaces": {"Ru(0001)": {"cell": "1.01 nm², 64 atoms before the gas, 3×3 k-points and 540 eV", "doubts": ["Some of these results are doubtful; see the notes after them."], "whole_molecule": {"held_by": "10 bonds between its C and the face's Ru, 3 bonds between its Ru and the face's Ru and 1 bond between its O and the face's Ru", "shortest_distances_Å": {"its C to the face's Ru": 2.0, "its Ru to the face's Ru": 2.66, "its O to the face's Ru": 2.19}, "its_most_stretched_bond": "Ru–C, by 61%", "bader_charge_of_the_bound_molecule_e": -1.39, "binding_energy_eV": {"r²SCAN+rVV10": -4.17, "rev-vdW-DF2": -3.54, "optB88-vdW": -3.2, "spread": "0.97 eV (23%)"}, "vibrations": "calculated", "desorption": {"log10_prefactor_per_second_at_250_C": 18.9, "log10_rate_constant_per_second": {"r²SCAN+rVV10": [-32.3, -22.5, -15.8], "rev-vdW-DF2": [-24.7, -16.3, -10.7], "optB88-vdW": [-20.7, -13.1, -8.0], "spread": [11.6, 9.4, 7.8]}}}, "fastest_reaction_by_r²SCAN+rVV10_at_250_C": {"equation": "Ru(tmm)(CO)₃ → C₇H₅O₃Ru* + H*, by C–H scission", "doubts": ["Its top is the highest structure on the lowest way through all that DFT's search calculated, and may be no true saddle.", "Some of these results are doubtful; see the notes after them."], "sort": "scission of one of its C–H bonds", "lengths_at_its_top_Å": {"C–H, parting": 1.57}, "bader_charge_of_the_gas's_atoms_at_its_end_e": -1.74, "reaction_energy_eV": {"r²SCAN+rVV10": -4.55, "rev-vdW-DF2": -3.88, "optB88-vdW": -3.49, "spread": "1.06 eV (23%)"}, "vibrations": "calculated", "log10_prefactor_per_second_at_250_C": 13.1, "notes_on_the_results": {"doubts": ["An approximate top stands in for its transition state, so its rate is rough."]}}, "other_reactions": [{"equation": "Ru(tmm)(CO)₃ → Ru(tmm)(CO)₂* + CO*", "doubts": ["Some of these results are doubtful; see the notes after them."], "r²SCAN+rVV10": {"reaction_energy_eV": -4.26}, "notes_on_the_results": {"doubts": ["At 250 °C its product mostly falls back.", "Its top has no imaginary vibration among the atoms that were moved, so it's very flat, or needs more of the face to move.", "Its reaction energy is that of a lower form of the product, to which no way was calculated."]}}], "notes_on_the_results": {"doubts": ["The bound molecule has a bond far longer than in the gas (Ru–C, by 61%), so it's only loosely called whole. Its binding, and the barriers that count from it, are those of a molecule that has already opened or partly come apart."]}}, "methoxylated cristobalite": {"cell": "1.63 nm², 136 atoms before the gas, 1×1 k-points and 540 eV", "whole_molecule": {"held_by": "no bond or hydrogen bond, going by distances", "shortest_distances_Å": {"its H to the face's Si": 3.05}, "bader_charge_of_the_bound_molecule_e": 0.0, "binding_energy_eV": {"r²SCAN+rVV10": -0.53, "rev-vdW-DF2": -0.42, "optB88-vdW": -0.66, "HSE06-D3(BJ)": -0.52, "ωB97M-V": -0.56, "spread": "0.24 eV (45%)"}, "vibrations": "calculated", "desorption": {"log10_prefactor_per_second_at_250_C": 16.9, "log10_rate_constant_per_second": {"r²SCAN+rVV10": [11.9, 12.9, "at once"], "rev-vdW-DF2": ["at once", "at once", "at once"], "optB88-vdW": [10.3, 11.6, 12.4], "HSE06-D3(BJ)": [12.0, 13.0, "at once"], "ωB97M-V": [11.6, 12.6, "at once"]}}}, "fastest_reaction_by_r²SCAN+rVV10_at_250_C": {"equation": "Ru(tmm)(CO)₃ → Ru(tmm)(CO)₂* + CO", "sort": "loss of its CO to the gas", "lengths_at_its_top_Å": {"Ru–C, parting": 2.72, "Ru–O, forming": 2.7}, "reaction_energy_with_the_by_product_in_the_gas_eV": {"r²SCAN+rVV10": 1.12, "rev-vdW-DF2": 1.29, "optB88-vdW": 1.0, "HSE06-D3(BJ)": 1.13, "ωB97M-V": 0.81, "spread": "0.48 eV (43%)"}, "desorption_barrier_of_the_by_product_eV": {"r²SCAN+rVV10": 0.16, "rev-vdW-DF2": 0.1, "optB88-vdW": 0.2, "HSE06-D3(BJ)": 0.12, "ωB97M-V": 0.17, "spread": "0.10 eV (62%)"}, "vibrations": "calculated", "log10_prefactor_per_second_at_250_C": 12.9}}}, "inhibitor_on_the_clean_surfaces": {"Ru(0001)": {"cell": "1.01 nm², 64 atoms before the gas, 3×3 k-points and 510 eV", "whole_molecule": {"held_by": "2 bonds between its S and the face's Ru", "shortest_distances_Å": {"its S to the face's Ru": 2.3}, "bader_charge_of_the_bound_molecule_e": -0.01, "binding_energy_eV": {"r²SCAN+rVV10": -2.08, "rev-vdW-DF2": -1.77, "optB88-vdW": -1.71, "spread": "0.37 eV (18%)"}, "vibrations": "calculated", "desorption": {"log10_prefactor_per_second_at_250_C": 18.3, "log10_rate_constant_per_second": {"r²SCAN+rVV10": [-5.8, -1.2, 1.9], "rev-vdW-DF2": [-2.1, 1.8, 4.5], "optB88-vdW": [-1.4, 2.4, 4.9], "spread": [4.4, 3.6, 3.0]}}}, "fastest_reaction_by_r²SCAN+rVV10_at_250_C": {"equation": "BuSH → SBu* + H*, by S–H scission", "sort": "scission of its S–H bond", "lengths_at_its_top_Å": {"S–H, parting": 1.4}, "bader_charge_of_the_gas's_atoms_at_its_end_e": -0.54, "reaction_energy_eV": {"r²SCAN+rVV10": -3.55, "rev-vdW-DF2": -3.14, "optB88-vdW": -3.02, "spread": "0.53 eV (15%)"}, "vibrations": "calculated", "log10_prefactor_per_second_at_250_C": 12.3}, "other_reactions": [{"equation": "BuSH → C₄H₉S* + H*, by C–H scission", "doubts": ["Some of these results are doubtful; see the notes after them."], "r²SCAN+rVV10": {"reaction_energy_eV": -2.51}, "notes_on_the_results": {"doubts": ["Its reaction energy is that of a lower form of the product, to which no way was calculated."]}}]}, "methoxylated cristobalite": {"cell": "1.63 nm², 136 atoms before the gas, 1×1 k-points and 540 eV", "whole_molecule": {"held_by": "no bond or hydrogen bond, going by distances", "shortest_distances_Å": {"its S to the face's O": 3.12}, "bader_charge_of_the_bound_molecule_e": 0.02, "binding_energy_eV": {"r²SCAN+rVV10": -0.51, "rev-vdW-DF2": -0.41, "optB88-vdW": -0.62, "HSE06-D3(BJ)": -0.51, "ωB97M-V": -0.55, "spread": "0.21 eV (41%)"}, "vibrations": "calculated", "desorption": {"log10_rate_constant_per_second": {"r²SCAN+rVV10": [12.3, "at once", "at once"], "rev-vdW-DF2": ["at once", "at once", "at once"], "optB88-vdW": [11.0, 12.2, 12.9], "HSE06-D3(BJ)": [12.3, "at once", "at once"], "ωB97M-V": [11.9, 12.9, "at once"]}}}, "fastest_reaction_by_r²SCAN+rVV10_at_250_C": {"equation": "OMe* + BuSH → SBu* + MeOH", "sort": "condensation of its S–H with the face's OMe", "lengths_at_its_top_Å": {"O–Si, parting": 2.01, "H–S, parting": 2.36, "H–O, forming": 0.98, "S–Si, forming": 2.29}, "reaction_energy_with_the_by_product_in_the_gas_eV": {"r²SCAN+rVV10": 0.39, "rev-vdW-DF2": 0.36, "optB88-vdW": 0.29, "HSE06-D3(BJ)": 0.26, "ωB97M-V": 0.36, "spread": "0.13 eV (33%)"}, "desorption_barrier_of_the_by_product_eV": {"r²SCAN+rVV10": 0.42, "rev-vdW-DF2": 0.37, "optB88-vdW": 0.47, "HSE06-D3(BJ)": 0.38, "ωB97M-V": 0.42, "spread": "0.10 eV (24%)"}, "vibrations": "calculated", "log10_prefactor_per_second_at_250_C": 11.2}, "other_reactions": [{"equation": "BuSH → SBu* + H*, by S–H scission, opening one of the face's Si–O bonds", "doubts": ["Some of these results are doubtful; see the notes after them."], "r²SCAN+rVV10": {"reaction_energy_eV": 0.99}, "notes_on_the_results": {"doubts": ["At 250 °C its product mostly falls back.", "Its reaction energy is that of a lower form of the product, to which no way was calculated."]}}]}}, "inhibitor_layers": {"Ru(0001)": {"form": "a layer of C₄H₉S from BuSH, held by S–Ru bonds (BuSH → C₄H₉S* + ½ H₂)", "molecules_in_the_cell": 9, "molecules_per_nm2": 5.7, "height_Å": 7.7, "bonds_to_the_face": {"S–Ru": {"for_each_molecule": 2.8, "mean_Å": 2.37}}, "share_of_the_face_hidden_from_above": 0.99, "widest_opening_from_above_Å": 0.2, "widest_opening_with_one_missing_Å": 2.3, "energy_of_adding_the_first_eV": {"r²SCAN+rVV10": -2.93, "rev-vdW-DF2": -2.64, "optB88-vdW": -2.6, "spread": "0.33 eV (11%)"}, "loss_by_heat": {"equation": "C₄H₉S* → C₄H₉* + S*", "doubts": ["Some of these results are doubtful; see the notes after them."], "reaction_energy_eV": {"r²SCAN+rVV10": 0.16, "rev-vdW-DF2": 0.11, "optB88-vdW": 0.09, "spread": "0.07 eV (44%)"}, "vibrations": "calculated and estimated", "log10_rate_of_crossing_its_top_per_molecule_per_second": {"r²SCAN+rVV10": [4.7, 6.3, 7.4], "rev-vdW-DF2": [5.4, 6.8, 7.8], "optB88-vdW": [5.0, 6.5, 7.6], "spread": [0.7, 0.5, 0.4]}, "notes_on_the_results": {"doubts": ["By r²SCAN+rVV10 at 250 °C its product mostly falls back, so its rate of crossing is an upper limit on its decomposing by this path.", "In C₄H₉S* → C₄H₉* + S* nothing was followed to the gas. Its products were reached by no joined path, and may still lie far above their lowest places. So the molecule may decompose nearly as fast as it crosses that top.", "Its reaction energy is that of a lower form of the product, to which no way was calculated.", "The layer is crowded, in that its weakest molecule gains 1.0 eV less than a lone one in r²SCAN+rVV10. Any one molecule's loss can relieve that, so a fast loss may only thin the layer.", "Some states of C₄H₉S* → C₄H₈ + SH* were found at another of the layer's molecules than its first path, so the atoms that are listed for those may be a bystander's."]}}, "loss_by_H₂": {"equation": "C₄H₉S* + H₂ → BuSH + H*", "doubts": ["Some of these results are doubtful; see the notes after them."], "note": "In r²SCAN+rVV10 its top is crossed far faster than this, and the rate is set by the escape of what leaves.", "reaction_energy_with_the_by_product_adsorbed_eV": {"r²SCAN+rVV10": 0.46, "rev-vdW-DF2": 0.58, "optB88-vdW": 0.65, "spread": "0.19 eV (41%)"}, "reaction_energy_with_the_by_product_in_the_gas_eV": {"r²SCAN+rVV10": 1.57, "rev-vdW-DF2": 1.49, "optB88-vdW": 1.74, "spread": "0.25 eV (16%)"}, "vibrations": "calculated", "log10_rate_per_molecule_per_second": {"r²SCAN+rVV10": [-9.5, -5.2, -2.9], "rev-vdW-DF2": [-7.8, -4.5, -2.4], "optB88-vdW": [-10.8, -6.9, -4.3], "spread": [3.0, 2.4, 1.9]}, "notes_on_the_results": {"doubts": ["Another proposed path, which might be lower, came to nothing in DFT.", "A stretch of its way has no located saddle, and a higher one may lie there.", "Its saddle is very loose, or another motion's.", "This is of H₂'s binding. No bound state of the whole molecule was found.", "The layer is crowded, in that its weakest molecule gains 1.0 eV less than a lone one in r²SCAN+rVV10. Any one molecule's loss can relieve that, so a fast loss may only thin the layer."]}}}, "methoxylated cristobalite": {"no_layer": "No layer was built, since by r²SCAN+rVV10 the whole molecule leaves within a second even at 100 °C, and no reaction that was found would leave a lasting product within an hour at 1 kPa and up to 400 °C."}}, "precursor_on_a_full_layer": {"Ru(0001)": {"note": "These take the layer as given, though r²SCAN+rVV10 doesn't show it to stay at 150 or 250 or 350 °C.", "whole_molecule": {"held_by": "no bond or hydrogen bond, going by distances", "shortest_distances_Å": {"its C to an inhibitor's H": 2.79}, "height_of_its_Ru_above_the_undisturbed_layer's_highest_heavy_atom_Å": 3.1, "bader_charge_of_the_bound_molecule_e": -0.01, "binding_energy_eV": {"r²SCAN+rVV10": -0.4, "rev-vdW-DF2": -0.31, "optB88-vdW": -0.5, "spread": "0.19 eV (48%)"}, "vibrations": "estimated", "desorption": {"log10_rate_constant_per_second": {"r²SCAN+rVV10": ["at once", "at once", "at once"], "rev-vdW-DF2": ["at once", "at once", "at once"], "optB88-vdW": [12.9, "at once", "at once"]}}}}}, "precursor_on_a_layer_with_one_molecule_missing": {"Ru(0001)": {"note": "These take the layer as given, though r²SCAN+rVV10 doesn't show it to stay at 150 or 250 or 350 °C.", "not_searched": ["The products of scission of its Ru–CO bond didn't keep their bonds as DFT relaxed them."], "whole_molecule": {"held_by": "no bond or hydrogen bond, going by distances", "shortest_distances_Å": {"its H to an inhibitor's H": 2.17}, "height_of_its_Ru_above_the_undisturbed_layer's_highest_heavy_atom_Å": 2.1, "bader_charge_of_the_bound_molecule_e": -0.01, "binding_energy_eV": {"r²SCAN+rVV10": -0.52, "rev-vdW-DF2": -0.46, "optB88-vdW": -0.69, "spread": "0.23 eV (44%)"}, "vibrations": "estimated", "desorption": {"log10_rate_constant_per_second": {"r²SCAN+rVV10": [12.7, "at once", "at once"], "rev-vdW-DF2": ["at once", "at once", "at once"], "optB88-vdW": [10.6, 12.0, 12.8]}}}, "fastest_reaction_by_r²SCAN+rVV10_at_250_C": {"equation": "Ru(tmm)(CO)₃ → C₇H₅O₃Ru* + H*, by C–H scission", "doubts": ["Some of these results are doubtful; see the notes after them."], "sort": "scission of one of its C–H bonds", "lengths_at_its_top_Å": {"C–H, parting": 1.51}, "reaction_energy_eV": {"r²SCAN+rVV10": -0.26, "rev-vdW-DF2": 0.15, "optB88-vdW": -0.02, "spread": "0.41 eV (158%)"}, "vibrations": "estimated", "log10_prefactor_per_second_at_250_C": 11.2, "notes_on_the_results": {"doubts": ["By r²SCAN+rVV10 at 250 °C its H could return within a second, so its rate holds only if that H is carried off.", "Its saddle wasn't followed down to the reactants and the products."]}}, "other_reactions": [{"doubts": ["Some of these results are doubtful; see the notes after them."], "r²SCAN+rVV10": {"reaction_energy_with_the_by_product_in_the_gas_eV": 0.19}, "notes_on_the_results": {"doubts": ["Its top is a constrained structure, and no saddle.", "Its top is a structure with its bonds held at the far end of the learned potential's path, which was still rising there.", "The path was still rising at its top, so the true one may be higher, unless that rise was only the springs' strain.", "In the learned potential its products didn't keep the equation's bonds while they lay together on the surface, so only their energy apart is given.", "Other bonds changed too, or an inhibitor was pushed up, and the energies include that."]}}]}}, "comparison": {"about": "These are calculated steps on ideal slabs, and no forecast of whether or where a film grows, even where the methods agree. A rule that we built on such steps called 22 of 50 published cases of selective deposition rightly (44%), where always saying “no selectivity” gets 25. What follows comes from the same states as the rates above. The precursor's uptake is how often an empty site gains it for at least a second. Where the bound molecule stays that long, every collision is assumed to count, less any that a calculated saddle before that state turns back. Otherwise it's the collisions times the chance of its likeliest reaction that leaves its central atom there. It has a range where a product can fall back or carry that atom off, or where the whole molecule, if it ignored its neighbours, would fill most sites but leaves within a second, as the further step that uses that state up takes a second or no time. Where r²SCAN+rVV10 has a by-product leave within that second, its calculated exit is the further step, and gives no range. By our own criterion the inhibitor stays where a lone molecule takes the layer's form within 100 s at 100 Pa, and then can't return to the gas within a second. A form that loses an H to a metal, or an acidic one to a bare metallic nitride's N or a metal's adsorbed O (whose hop to the metal is assumed), stays instead unless it's over 0.2 eV uphill in free energy, with that H adsorbed or gone as H₂ at 0.1 Pa, and always where we lack the H's energy. The layer is then taken to be complete, unless heat removes one of its molecules, or takes one over the top of a scission on a metal (other than a β hydrogen's), within a second, which may only thin it, and the precursor then has no rate. Nor has it where a form that wouldn't last crosses such a top, or loses one of two fragments other than H, sooner than it returns to the gas. Otherwise, where no form stays the surface is taken to be clean, though a few molecules may still break there, and where only another form does, whose layer wasn't calculated, the precursor has no rate. A layer is full by our own cut-off on what a further molecule gains, and a missing molecule's site is as it was before the inhibitor came. Further bonds, cross-links and reactions of a molecule's leftover ligands are left out, and only a few sorts of loss were searched. A form that has given off a by-product is assumed not to return, though on a hydroxylated oxide it might, by taking a neighbouring OH's proton.", "the_inhibitor's_fate": {"Ru(0001)": {"r²SCAN+rVV10": ["thins or decomposes", "thins or decomposes", "thins or decomposes"], "rev-vdW-DF2": ["thins or decomposes", "thins or decomposes", "thins or decomposes"], "optB88-vdW": ["thins or decomposes", "thins or decomposes", "thins or decomposes"]}, "methoxylated cristobalite": {"r²SCAN+rVV10": ["reacts too slowly to stay", "reacts too slowly to stay", "reacts too slowly to stay"], "rev-vdW-DF2": ["reacts too slowly to stay", "reacts too slowly to stay", "reacts too slowly to stay"], "optB88-vdW": ["reacts too slowly to stay", "reacts too slowly to stay", "reacts too slowly to stay"], "HSE06-D3(BJ)": ["reacts too slowly to stay", "reacts too slowly to stay", "reacts too slowly to stay"], "ωB97M-V": ["reacts too slowly to stay", "reacts too slowly to stay", "reacts too slowly to stay"]}}, "log10_of_the_precursor's_uptake_on_Ru(0001)_over_that_on_methoxylated cristobalite": {"without the inhibitor": {"r²SCAN+rVV10": [20.3, 17.2, 15.1], "rev-vdW-DF2": [22.5, 19.0, 16.6], "optB88-vdW": [18.1, 15.4, 13.6], "spread": [4.4, 3.6, 3.0]}}, "at_250_C": {"the inhibitor": "By r²SCAN+rVV10, on Ru(0001) the inhibitor thins or decomposes, and on methoxylated cristobalite it reacts too slowly to stay. On Ru(0001) heat breaks up a better-held molecule of the layer in very roughly 10^-6 s (C₄H₉S* → C₄H₉* + S*, +0.2 eV), though its fragments may rejoin. What that leaves can differ from the calculated gap.", "without the inhibitor": "By r²SCAN+rVV10, on Ru(0001) the precursor binds by 4.2 eV and stays, and is assumed to be taken up at every collision, which is an upper limit, as any barrier on its way in is left out. On Ru(0001) its bound state already has a bond far longer than in the gas, and so is partly reacted. On methoxylated cristobalite the precursor is taken up by reacting (Ru(tmm)(CO)₃ → Ru(tmm)(CO)₂* + CO), at under 10^-10 s⁻¹. Its calculated uptake is at least tenfold faster on Ru(0001) by all 3 methods."}}, "run_times": {"about": "Measured hours of all the calculations that this pair draws on, most of which other records share. A card is a GPU.", "programs": ["dft", "dft", "PET-MAD-S 1.6.0", "dft-python", "simple-dftd3 1.7"], "r²SCAN+rVV10": {"core_hours": 2133.56}, "rev-vdW-DF2": {"core_hours": 303.66}, "optB88-vdW": {"core_hours": 309.03}, "HSE06-D3(BJ)": {"core_hours": 21.33}, "ωB97M-V": {"core_hours": 70.37, "card_hours": 0.01}, "searches, and other runs": {"core_hours": 995.59, "card_hours": 0.28}}}